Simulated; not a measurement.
{"formula": "Ge", "space_group": "P6_3/mmc", "property": "point defect", "of": {"defect": "Si on Ge's site", "site": ["Ge", "4e", 0, 0, 0.0932]}, "method": {"name": "r²SCAN supercell at one k-point, searched from several starting structures in PBEsol, corrected for its size, and set against HSE06's band edges", "program": "VASP 6.6.1, with our DFT code for the band edges and the permittivity, and pydefect 0.10.1 for the correction", "known_error": "This sort of defect wasn't checked systematically, but donors' levels deeper than 0.1 eV were 0.4 eV from measured ones on average, and anion vacancies' 0.6 eV; formation energies were 0.5 eV off for Schottky and Frenkel pairs, nearly all in halides, and a like calculation of neutral oxygen vacancies was 0.8 eV off."}, "notes": ["Only the nearest neighbours are listed, so longer bonds may be left out."], "caution": "Some of these results are doubtful; see the notes after them.", "values": {"host_band_gap_eV": 0.57, "stable_charges": [0], "transition_levels": [], "formation_energy_with_fermi_level_at_valence_band_top_eV": {"0": 0.04}, "formation_energy_with_fermi_level_in_mid_gap_eV": 0.04, "growth_for_these_energies": {"favours_the_defect": "most", "chemical_potentials_from_elements_at_0_K_eV": {"Si": 0.0, "Ge": 0.0}, "in_equilibrium_with": ["the phases into which the crystal would decompose, in its place", "elemental Ge", "elemental Si"]}}, "structure": {"cell": {"a": 4.004, "c": 13.144}, "sites": [["Ge", "4e", 0, 0, 0.0932], ["Ge", "4f", "1/3", "2/3", 0.1559]], "relaxed_in": "r²SCAN", "starting_structure": "a calculated one from the Materials Project"}, "ground_state": {"method": "r²SCAN", "program": "our DFT code", "energy_above_hull_meV_per_atom": 8, "magnetic_order": "none"}, "notes_on_the_results": {"notes": ["Charges from +2 to −2 were calculated, in a supercell of 56 atoms whose images lie 10.6 Å apart. There, at one mean-value k-point, away from Γ, VASP relaxed 14 defect structures with PBEsol, and then, with r²SCAN, the best at each charge that the defect held. A relaxation stops, often at its first step in the second functional, once it is predicted to gain under 4 meV more in the first or 8 meV in the second, and that gain is counted. One that runs out of steps may have up to 50 meV left. The size correction (after Kumagai and Oba) uses a static permittivity of 14.6 to 15.7 by axis, from our DFT code's perturbation theory with r²SCAN. That functional gives this crystal a direct gap of only 0.27 eV, so the permittivity is a rough one, from a coarse k-mesh that avoids the points of high symmetry. Of two sites it is on the one that is lowest at a charge of 0, by 0.02 eV in PBEsol. Its other charges were started only there, and on another site its levels may differ.", "Aligned by the mean electrostatic potential, HSE06's valence-band top lies 0.11 eV below r²SCAN's, and its conduction-band bottom 0.17 eV above r²SCAN's, whose gap is 0.28 eV with the supercell's settings. Unless it is said below, a deep level stays put while those edges move, so its depth changes by that edge's shift.", "The defect is neutral at every Fermi level, with no level in the gap.", "At a charge of 0, it has 4 Ge at 2.41 Å, where Ge had 4 Ge at 2.45 Å.", "These energies put the crystal 8 meV per atom above its competing phases of other formulas, which is within the functional's error, so it is taken as level with them, which narrows the chemical potentials' range or fixes them.", "The remaining notes are on the crystal's structure and ground state.", "Another structure of this formula, a measured one (COD 9011999) in space group Fd-3m, lies 7 meV per atom below the crystal.", "In r²SCAN, a gap as narrow as this crystal's is often half the real one, or less."]}, "run_times": {"this_property": ["Our DFT code, r²SCAN single point (8 atoms, 72 k-points): 5 s on 4 vCPUs (AMD EPYC).", "Our DFT code, HSE06 single point with band energies, 2 runs (8 atoms, 98 k-points): 35 s (bands at 1 k-point) and 49 s (bands at 3 k-points) on 16 vCPUs (AMD EPYC).", "Our DFT code, r²SCAN single point with band energies (8 atoms, 147 k-points, bands at 4 k-points): 6 s on 4 vCPUs (AMD EPYC).", "Our DFT code, r²SCAN DFPT permittivity and Born charges with their ground state (8 atoms, 72 k-points): 4.7 min on 4 vCPUs (AMD EPYC).", "Our DFT code, r²SCAN DFPT Γ-point phonons with their ground state (8 atoms, 72 k-points): 3.4 min on 16 vCPUs (AMD EPYC).", "pydefect, finite-size charge corrections, 11 runs: 2 to 3 s each on 4 vCPUs (Intel Xeon), summing to 32 s.", "Its runs, timed or not, include those on the perfect crystal, and any on an element, but not those behind its hull of competing phases."]}}